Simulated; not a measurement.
{"formula": "SrTmIO6", "space_group": "P-31c", "property": "refractive index and optical absorption", "method": {"name": "r²SCAN by independent particles, moved to HSE06's gap, without excitons, local fields, phonons or spin–orbit coupling", "program": "our DFT code", "known_error": "We have no test with 4f electrons held in the core, and in our tests on 54 other crystals with direct gaps over 1.2 eV, it missed the refractive index measured below the gap by 3% on average."}, "notes": ["If p, d or f levels of I form a band edge, spin–orbit coupling mixes them, which can brighten a weak or forbidden transition, though not one that parity forbids, and can shrink the spread between polarisations. The 4f electrons of Tm are held in the core, so every transition from or to them is missing, and the real crystal can absorb light below these onsets.", "The remaining notes are on the crystal's structure and ground state.", "Tm is calculated as trivalent, with its 4f electrons held in the core, so their moment and levels are left out. Its PAW file is pslibrary's, regenerated with an added f projector that was set by agreement with VASP.", "Tm's empty 4f level may really lie below the conduction band, and narrow the gap.", "The gap in r²SCAN is usually too narrow, unless a real 4f level lies inside it.", "The ground state's values with spin–orbit coupling are our DFT code's without it, plus the changes that VASP finds in r²SCAN, since our DFT code can't add it with our PAW files that hold 4f electrons in the core."], "structure": {"cell": {"a": 5.535, "c": 10.231}, "sites": [["Sr", "2b", 0, 0, 0], ["Tm", "2c", "1/3", "2/3", 0.25], ["I", "2d", "2/3", "1/3", 0.25], ["O", "12i", 0.0451, 0.3951, 0.6455]], "relaxed_in": "r²SCAN", "starting_structure": "a calculated one from the Alexandria database"}, "values": {"refractive_index_at_long_wavelengths": 1.77, "electronic_permittivity": 3.13, "refractive_index_at_589_nm": 1.79, "refractive_index_at_589_nm_by_polarisation": {"across c": 1.82, "along c": 1.75}, "birefringence_at_long_wavelengths": 0.064, "birefringence_at_589_nm": 0.068, "abbe_number": 47, "onset_of_direct_absorption_at_1_per_μm_eV": 5.12, "onset_above_band_gap_eV": 0.57, "onset_of_direct_absorption_at_10_per_μm_eV": 5.57, "direct_absorption_at_589_nm_per_μm": 0, "efficiency_of_an_ideal_solar_cell_0.5_μm_thick_by_direct_absorption_percent": 0.0}, "ground_state": {"method": "r²SCAN", "program": "our DFT code", "energy_above_hull_meV_per_atom": 0, "magnetic_order_without_4f_moments": "none"}, "notes_on_the_results": {"notes": ["Every transition is moved up by 1.19 eV, which makes the least direct gap 4.69 eV, as in HSE06. The band gap in HSE06 is 4.55 eV, and without phonons nothing is absorbed between the two.", "The transition across r²SCAN's least direct gap, at Γ, is weak: its Kane energy 2|p|²/m is 0.01 eV, as a mean over polarisations (0.02 across c and 0.00 along c). That is summed over the 3 transitions within about 0.03 eV of the lowest. The first transition at that point whose mean Kane energy is 1 eV or more lies 0.60 eV higher.", "Direct absorption that is under 1 per μm, but can still matter in a thick piece, begins at the least direct gap of 4.69 eV.", "Some polarisation reaches 1 per μm at 5.05 eV, and at 5.21 eV all of them do, a spread of 0.16 eV. By axis, it is first reached at 5.21 eV across c and 5.05 eV along c.", "Up to 12 eV, the mean ε₂, smoothed by 0.1 eV, has peaks of 1.8 at 6.2 eV, 5.3 at 10.1 eV and 9.8 at 10.9 eV.", "The onsets share the error of HSE06's gap. In our tests on crystals other than halides to which it gave 4 to 6 eV, HSE06 missed 14 measured band gaps by 0.4 eV on average, nearly always too narrow, and 28 edges of absorption by as much, either way."]}, "run_times": {"this_property": ["Our DFT code, HSE06 single point (18 atoms, 32 k-points): 31 s on 16 vCPUs (Intel Xeon).", "Our DFT code, r²SCAN single point with independent-particle optics (18 atoms, 75 k-points, 151 bands, k·p interpolation between the k-points): 1.8 min on 4 vCPUs (Intel Xeon).", "Our DFT code, r²SCAN single point with independent-particle optics (18 atoms, 75 k-points, 1 k-point for the optics, 50 empty bands): 28 s on 4 vCPUs (Intel Xeon).", "Together these used 17 vCPU-minutes."]}}